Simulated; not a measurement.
{"formula": "ScMgCu4Sn2", "space_group": "P4/mmm", "property": "orbital make-up of the electronic states", "method": {"name": "r²SCAN, with Löwdin's projections of the states", "program": "our DFT code", "known_error": "In our tests on 61 crystals, our DFT code and VASP agreed within 0.05 eV on a centre and 1 point on a share nine times in ten, but another choice of orbitals often changes a share by 10 to 60% of itself, and typically moves a centre by 0.1 eV, or by 0.3 for an early metal's d and 0.7 for a metal's p."}, "notes": ["Our DFT code projects the states on free atoms' orbitals, made orthogonal by Löwdin's method, and our own script averages over energy, so counts and shares are approximate.", "A shell's centre is the mean energy of the middle 80% of its filled states, over all its element's atoms, and its marks are the means around their 10% and 90% points. Its count includes its share of the bonds, so a formally empty shell has one too.", "Energies are from the Fermi level, and states are counted down to −12 eV, or −17 for Sc 3d, Sn 5s and Sn 5p. A shell may have gaps between its marks, so its centre is a mean and needn't be a level. Weight in a distant band can pull a mark far out, and the centre too.", "Densities of states are of both spins, and are converged to about 5%, except beside narrow peaks and in dips. Those at the Fermi level are averaged over about 0.1 eV, so beside a steep edge they take in its tail.", "The rest of the states lies in shells that aren't named, such as most elements' outer s, or in no orbital, as between the atoms. Most metals' empty p shells aren't projected on, so their neighbours' counts and shares take in part of that weight.", "The d shell of Sc is wide enough to take in part of the neighbours' states, so its weight in the filled states and at the Fermi level can be too high.", "These states are calculated without spin–orbit coupling, which would split Sn 5p."], "values": {"filled_shells": {"Sc 3d": {"electrons_per_atom": 2.2, "centre_eV": -2.34, "lower_mark_eV": -6.0, "upper_mark_eV": -0.3}, "Cu 3d": {"electrons_per_atom": 9.8, "centre_eV": -3.77, "lower_mark_eV": -4.6, "upper_mark_eV": -2.9}, "Sn 5s": {"electrons_per_atom": 1.5, "centre_eV": -8.62, "lower_mark_eV": -10.3, "upper_mark_eV": -3.4}, "Sn 5p": {"electrons_per_atom": 3.7, "centre_eV": -3.92, "lower_mark_eV": -6.5, "upper_mark_eV": -1.2}}, "states_at_the_fermi_level_per_eV_per_atom": 0.25, "mean_states_per_eV_per_atom_in_ranges_from_the_fermi_level": {"−1.5 to 0 eV": 0.29, "−0.3 to 0 eV": 0.25, "0 to 0.3 eV": 0.25, "0 to 1.5 eV": 0.38}, "shares_at_the_fermi_level_percent": {"Sc 3d": 37, "Sn 5p": 15, "Cu 3d": 10, "Sn 5s": 2, "the rest": 36}, "states_at_the_fermi_level_per_eV_per_atom_of_its_element": {"Sc 3d": 0.73, "Cu 3d": 0.05, "Sn 5s": 0.022, "Sn 5p": 0.15}}, "structure": {"cell": {"a": 4.393, "c": 6.646}, "sites": [["Sc", "1a", 0, 0, 0], ["Mg", "1d", 0.5, 0.5, 0.5], ["Cu", "4i", 0, 0.5, 0.2577], ["Sn", "1b", 0, 0, 0.5], ["Sn", "1c", 0.5, 0.5, 0]], "relaxed_in": "r²SCAN", "starting_structure": "a calculated one from the Open Quantum Materials Database"}, "ground_state": {"method": "r²SCAN", "program": "our DFT code", "energy_above_hull_meV_per_atom": 132, "magnetic_order": "none"}, "notes_on_the_results": {"notes": ["Within 1.5 eV of the Fermi level the density of states, per eV and atom and averaged over about 0.1 eV, is highest (0.52) at the upper end of that range. Within 1.5 eV of the Fermi level it is lowest (0.24) at +0.10 eV."]}, "run_times": {"this_property": ["Our DFT code, r²SCAN single point with density of states (8 atoms, 384 k-points, 2,250-point k-mesh for the density of states): 10 s on 16 vCPUs (AMD EPYC)."]}}